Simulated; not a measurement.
{"film": "amorphous In–Ga–Zn oxide (In:Ga:Zn = 1:1:2)", "defect": "two H in an oxygen vacancy", "method": "Plane-wave PAW DFT in VASP 6.6.1, with the potentials In_d, Ga_d_GW, Zn, O and H, at 450 eV, in a periodic amorphous cell of about 72 metal atoms, made self-consistent at the one k-point (¼, ¼, ¼). Each run begins with a rough one in PBEsol, which in a charged cell gives a BRMIX warning, as it starts from neutral atoms. Every run is a single point at a structure that r²SCAN relaxed in our DFT code, in a cell that a learned potential had quenched. A defect's structure is a minimum from a search about one site. It needn't be the lowest there, nor its charge the stable one. The cell has one defect for about 100 O, and a uniform background cancels any charge. Its O are matched to the perfect film's by the least movement, which also names any vacant site, and a distance from the defect is from the nearest of that site and its H. r²SCAN and LAK are meta-GGAs, and HSE06 is a screened hybrid. A quadrupole coupling, as NMR sees it, is C_Q = eQV_zz/h, where V_zz is the largest principal value in size of the electric field gradient at the nucleus, with the atoms at rest and no spin. η is that tensor's asymmetry, from 0 to 1, and near 1 the sign of C_Q means little. Q is 2.85783 for ²H, −25.58 for ¹⁷O, 772 for ¹¹⁵In, 107 for ⁷¹Ga and 122 for ⁶⁷Zn, in mb (Pyykkö, Mol. Phys. 116, 1328, 2018), the last good to 8%. The cores are frozen, so their polarisation is left out. The atoms described are any H, any hydroxyl's O, the nearest metal to any H on metal and, where electrons are trapped, the nearby metal or pair of metals whose spheres gain most s electrons in r²SCAN. Beside an H, those must also match the metals that hold the electrons in our DFT code. If that leaves no O or no metal, the most changed one is added, which is that within 4 Å whose 1s level the defect moves most, up or down. In, Ga and Zn count as bonded to O within 2.65, 2.35 and 2.5 Å, and to H within 2.45, 2.2 and 2.25, and H to O within 1.3.", "film's_making": "The film is modelled by 8 cubic, periodic and stoichiometric cells of 162 atoms, with no surface and no hydrogen of their own. A learned potential cooled each from a melt, at 30 K/ps from 1,900 to 700 K, at no pressure. Most compositions were cooled more slowly, but those like this one then tend to crystallise. r²SCAN relaxed the cells to zero pressure, though a cube keeps a shear stress of about 1 GPa, and aged them: it put a vacancy (neutral, and +2) or a proton at each O, or a hydride beside each metal atom, relaxed, undid that and relaxed again, and kept any form that was over 0.04 eV lower with no O–O or metal–metal bond. A wider search can still find lower ones. A sputtered or ALD film isn't made so, and its structure may differ.", "known_errors": "Against PySCF's r²SCAN with all electrons in 11 small molecules, the gradients at In, Ga and Zn were on average 10 to 12% too small with the usual potentials, and 2 to 4% with semicore ones, which free the next s and p shells. With either they were about 4% too small at O, and 3% too large at H. In four cells of amorphous InGaZnO₄, semicore potentials raised In's by 10%, Ga's by 9% and Zn's by 4%. No value here is corrected for that. In five defects' cells with the usual potentials, a cutoff of 600 eV or four k-points moved an element's in r²SCAN by under 1% on average. No larger cell was tried, and no second code has repeated a film.", "lab_check": "Against seven measured couplings of Zn, Ga and O in crystalline oxides and hydroxides, r²SCAN's median miss was 20%, which misses our bar of 15%, LAK's 20% and HSE06's 18%. r²SCAN's were 20 to 26% too small at three Ga, 43% at the one Zn, and up to 17% too large at three O. With semicore potentials, which we tried afterwards, its median miss was 18%. We found none at In or H, or in a film.", "series": "Quadrupole couplings: pairs of H in oxygen vacancies in amorphous In–Ga–Zn oxide (In:Ga:Zn = 1:1:2)", "cell": {"name": "cell 7, site 108", "atoms_with_no_defect": "In18 Ga18 Zn36 O90", "side_Å": 12.91, "film's_density_g/cm³": 5.67}, "charge": "0", "hydrogen_is": "two H on metals", "metals_about_the_vacant_site_in_the_perfect_film": "GaZn2", "atoms_within_4_Å_of_the_defect_or_described_below,_by_their_numbers_in_this_cell,_xyz_in_Å": "the vacant site: 1.26 0.58 -0.51; H 161: 0.00 0.00 0.00; H 162: 1.95 0.70 -1.15; Zn 58: -0.02 1.18 1.09; Ga 35: 1.40 -0.51 -2.07; Zn 67: -0.98 -1.57 -0.02; Zn 52: 1.43 2.47 -0.88; O 153: 0.32 -1.94 -1.67; O 106: -2.08 0.31 -1.76; O 110: -2.28 -0.72 1.39; O 84: 2.93 -1.33 -2.76; O 90: 0.49 0.31 -3.48; O 160: 0.21 0.17 2.79; O 143: 4.63 0.09 -0.54; O 85: 0.79 2.97 0.90; O 140: 0.10 -2.51 1.32; O 86: 3.04 3.32 -1.37; O 120: -0.14 2.69 -1.93; O 72: -1.80 2.08 1.00; Ga 21: 1.15 -1.42 2.40; In 5: 4.75 2.10 -1.49; O 101: 2.78 -0.90 1.86; In 13: -3.13 0.67 0.02; Ga 18: -0.93 1.31 -2.81; Zn 48: 3.90 -1.48 0.38; O 121: 4.20 1.71 -3.50; Ga 25: -1.54 -0.20 3.06; O 88: -2.64 -2.45 -0.84; Zn 43: 1.00 -3.62 0.00; In 11: 4.21 -0.30 -4.01; Zn 51: 3.48 0.63 2.66; Zn 53: -2.74 -1.44 -2.53; O 145: 2.91 -3.10 -0.36", "about_this_form": ["The perfect film here is a lower form of the cell, to which the search for this defect led."], "nuclei": [{"nucleus": "²H of atom 161", "is": "an H on metal", "neighbours_(and_how_many_O_each_metal_has)": "Zn at 1.60 Å (3 O), Zn at 1.85 Å (4 O); nearest O at 2.58 and 2.74 Å", "C_Q_MHz": {"r²SCAN": 0.063, "LAK": 0.065, "HSE06": 0.065}, "η": {"r²SCAN": 0.36, "LAK": 0.37, "HSE06": 0.36}}, {"nucleus": "²H of atom 162", "is": "an H on metal", "neighbours_(and_how_many_O_each_metal_has)": "Ga at 1.61 Å (3 O), Zn at 1.87 Å (3 O); nearest O at 2.77 and 2.78 Å", "C_Q_MHz": {"r²SCAN": 0.075, "LAK": 0.078, "HSE06": 0.077}, "η": {"r²SCAN": 0.14, "LAK": 0.14, "HSE06": 0.15}}, {"nucleus": "¹⁷O of atom 85", "is": "the most changed O within 4 Å", "neighbours_(and_how_many_O_each_metal_has)": "Zn at 1.92 Å (4 O), Zn at 1.96 Å (3 O), Zn at 1.98 Å (3 O), In at 2.20 Å (5 O)", "from_the_defect_Å": 2.82, "in_the_perfect_film": "Zn at 1.85 Å (3 O), Zn at 2.02 Å (4 O), Zn at 2.02 Å (4 O), In at 2.14 Å (5 O)", "moved_from_there_Å": 0.19, "in_the_perfect_film_in_r²SCAN": {"C_Q_MHz": 2.02, "η": 0.55}, "C_Q_MHz": {"r²SCAN": -2.78, "LAK": -2.59, "HSE06": -2.87}, "η": {"r²SCAN": 0.46, "LAK": 0.42, "HSE06": 0.52}}, {"nucleus": "⁶⁷Zn of atom 58", "is": "the nearest metal to an H on metal", "neighbours": "O at 1.98, 1.99 and 2.00 Å; H at 1.60 Å; nearest metal Zn at 2.77 Å", "from_the_defect_Å": 1.6, "in_the_perfect_film": "O at 1.95, 1.96, 2.01 and 2.02 Å; nearest metal Zn at 2.64 Å", "moved_from_there_Å": 0.23, "in_the_perfect_film_in_r²SCAN": {"C_Q_MHz": 22.0, "η": 0.12}, "C_Q_MHz": {"r²SCAN": -16.6, "LAK": -16.9, "HSE06": -17.3}, "η": {"r²SCAN": 0.91, "LAK": 0.9, "HSE06": 0.88}}, {"nucleus": "⁷¹Ga of atom 35", "is": "the nearest metal to an H on metal", "neighbours": "O at 1.83, 1.86 and 1.88 Å; H at 1.61 Å; nearest metal Ga at 3.05 Å", "from_the_defect_Å": 1.61, "in_the_perfect_film": "O at 1.82, 1.83, 1.87 and 1.89 Å; nearest metal Ga at 3.00 Å", "moved_from_there_Å": 0.2, "in_the_perfect_film_in_r²SCAN": {"C_Q_MHz": -12.2, "η": 0.87}, "C_Q_MHz": {"r²SCAN": -18.8, "LAK": -18.9, "HSE06": -19.2}, "η": {"r²SCAN": 0.55, "LAK": 0.53, "HSE06": 0.53}}], "other_atoms_within_4_Å": {"columns": "the atom (and its neighbours), its distance from the defect in Å, C_Q in MHz in the perfect film in r²SCAN, the same here in r²SCAN, LAK and HSE06, and η here in r²SCAN", "rows": ["Zn 67 (4 O and 1 H, was 4 O) 1.85 34.3 12.1 12.2 12.0 0.57", "Zn 52 (3 O and 1 H, was 4 O) 1.87 -18.7 29.5 29.5 29.7 0.56", "O 153 (InGaZn2, was InGaZn) 2.58 4.04 4.01 3.76 4.19 0.59", "O 106 (InGaZn) 2.74 5.16 5.68 5.40 5.85 0.82", "O 110 (InGaZn2) 2.77 -2.47 -2.68 -2.56 -2.81 0.39", "O 84 (InGa2) 2.77 6.01 5.77 5.43 6.00 0.07", "O 90 (Ga2Zn) 2.78 4.94 5.49 5.11 5.68 0.32", "O 160 (Ga2Zn) 2.80 4.35 4.18 3.95 4.22 0.58", "O 143 (In2Zn) 2.81 5.28 5.22 4.76 5.57 0.64", "O 140 (GaZn2) 2.84 -3.27 -2.59 -2.47 -2.73 0.42", "O 86 (InGaZn) 2.85 5.49 5.71 5.18 5.96 0.60", "O 120 (GaZn2) 2.90 3.60 4.26 3.88 4.42 0.43", "O 72 (In2Zn2) 2.92 3.45 -3.24 -2.96 -3.47 0.82", "Ga 21 (4 O) 3.01 -17.6 -16.3 -16.3 -17.2 0.39", "In 5 (6 O) 3.15 -139 136 134 140 0.94", "O 101 (GaZn2) 3.17 4.52 4.71 4.29 4.91 0.66", "In 13 (5 O) 3.20 -144 118 116 127 0.81", "Ga 18 (4 O) 3.24 -8.3 -6.9 -6.8 -7.2 0.12", "Zn 48 (4 O) 3.30 15.1 12.0 12.2 12.5 0.90", "O 121 (In2Ga) 3.40 5.19 5.19 4.75 5.45 0.57", "Ga 25 (4 O) 3.43 -19.4 -17.8 -17.7 -18.5 0.90", "O 88 (GaZn3) 3.69 1.92 1.89 1.83 1.92 0.71", "Zn 43 (5 O, was 4 O) 3.75 14.9 13.1 13.5 13.6 0.25", "In 11 (5 O) 3.78 163 189 188 200 0.69", "Zn 51 (4 O) 3.87 -32.5 -30.2 -30.4 -31.8 0.46", "Zn 53 (4 O) 4.00 34.5 37.8 38.4 37.9 0.47", "O 145 (GaZn2) 4.00 3.86 4.03 3.78 4.18 0.14"]}, "run_times": ["r²SCAN ground state, with core levels and field gradients, in VASP, 2 runs (162 to 163 atoms): 701 to 973 s each on 16 vCPUs (AMD EPYC, Intel Xeon).", "LAK ground state, with core levels and field gradients, in VASP (163 atoms): 942 s on 16 vCPUs (AMD EPYC).", "HSE06 ground state, with core levels and field gradients, in VASP (163 atoms): 2,882 s on 16 vCPUs (AMD EPYC)."]}